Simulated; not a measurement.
{"formula": "CoV2O6·2H2O", "space_group": "Pnma", "property": "relaxed structure and formation energy", "method": {"name": "r²SCAN+U (U = 2.3 eV on Co and 1 eV on V)", "program": "dft", "known_error": "On oxides and halides with a U in our tests, it missed measured formation enthalpies by 0.03 eV per atom and volumes by 1% on average. Its competing phases and elements may have used any of our builds. Put on one zero, their energies agreed within 0.13 meV per atom in nine of ten, but about one magnetic run in fifty ended in another state."}, "notes": ["DFT took every step of the relaxation. No distortion of lower symmetry was looked for, except any that an order of spins or orbitals brings, so the crystal may be unstable against one.", "The hull is built from a list of measured and predicted phases of these elements, in the same method. Most of those were relaxed by a learned potential and then loosely by DFT, which in a few left the potential's cell as it was.", "The energies of the metals with a U, and of O₂, F₂ and Cl₂, each have a shift that is fitted to measured formation enthalpies.", "The formation energy leaves out zero-point energy, which matters with so much hydrogen.", "A label such as O1 counts that element's sites, in the structure's order.", "The formation energy is relative to Co's fitted energy, V's fitted energy, O₂'s fitted energy and H₂ molecules.", "Our list of phases has no other structure of this formula, so none was compared.", "In our tests on oxides, the gap in r²SCAN with a U missed measured ones by 0.5 eV on average, and was about as often too wide as too narrow.", "r²SCAN+U can choose the wrong magnetic order, or give one to a crystal that really has none."], "caution": "Some of these results are doubtful; see the notes after them.", "structure": {"cell": {"a": 5.59, "b": 10.695, "c": 11.789}, "sites": [["Co", "4c", 0.0174, 0.25, 0.0394], ["V", "8d", 0.1917, 0.5301, 0.1736], ["O", "4c", 0.1922, 0.25, 0.3739], ["O", "4c", 0.3456, 0.25, 0.9476], ["O", "8d", 0.0048, 0.0703, 0.7113], ["O", "8d", 0.1198, 0.6131, 0.0624], ["O", "8d", 0.1662, 0.1204, 0.1447], ["H", "4c", 0.0429, 0.25, 0.4157], ["H", "4c", 0.161, 0.25, 0.2933], ["H", "8d", 0.1138, 0.678, 0.4006]], "relaxed_in": "r²SCAN+U (U = 2.3 eV on Co and 1 eV on V)", "before_relaxation": {"source": "a measured one from the Crystallography Open Database", "space_group": "Pnma", "cell": {"a": 5.565, "b": 10.687, "c": 11.85}, "sites": [["Co", "4c", 0.016, 0.25, 0.0402], ["V", "8d", 0.1952, 0.5311, 0.1739], ["O", "4c", 0.1978, 0.25, 0.3696], ["O", "4c", 0.3404, 0.25, 0.9476], ["O", "8d", 0.0002, 0.0709, 0.7104], ["O", "8d", 0.1211, 0.6135, 0.0637], ["O", "8d", 0.167, 0.1194, 0.1454], ["H", "4c", 0.085, 0.25, 0.406], ["H", "4c", 0.184, 0.25, 0.305], ["H", "8d", 0.119, 0.691, 0.403]]}}, "values": {"formation_energy_eV_per_atom": -1.713, "energy_above_hull_meV_per_atom": 0, "band_gap_eV": 2.42, "gap_is_direct": true, "least_direct_gap_eV": 2.42, "density_g_per_cm3": 2.76, "volume_Å3_per_atom": 11.75, "magnetic_order": "antiferromagnetic", "kind_of_order_is_decided_in_this_method": false, "net_moment_μB_per_formula_unit": 0.0, "dimensions_of_bonding": 3, "is_polar": false, "nearest_neighbours_Å": {"O–H": 0.97, "V–O": 1.63, "Co–O": 2.04}, "neighbours": {"Co": "6 O (4 at 2.04, 1 at 2.09 and 1 at 2.13 Å) [CoO₆ octahedron, angles 86 to 93°]", "V": "4 O at 1.63 to 1.81 Å [VO₄ tetrahedron, uneven bonds]", "O1 and O2": "2 H at 0.97 to 0.98 Å (104 to 110° apart) and 1 Co at 2.09 to 2.13 Å", "O3": "2 V at 1.80 and 1.81 Å (135° apart)", "O4 and O5": "1 V at 1.63 to 1.65 Å and 1 Co at 2.04 Å (V–O–Co 145 to 162°)", "H1 and H3": "1 O at 0.97 to 0.98 Å, facing 1 O at 1.87 to 1.95 Å (O–H···O 155 to 165°)", "H2": "1 O at 0.97 Å, facing 2 O at 2.23 Å (O–H···O 140°)"}, "shortest_distances_of_other_pairs_Å": {"V–V": 3.33, "Co–V": 3.52}, "lowest_mixture_of_other_formulas": [{"formula": "CoV2O6", "space_group": "C2/m", "share_of_atoms": 0.6, "formation_energy_eV_per_atom": -2.125, "structure_is_from": "the Materials Project"}, {"formula": "H2O", "space_group": "Cmc2_1", "share_of_atoms": 0.4, "formation_energy_eV_per_atom": -1.094, "structure_is_from": "the Materials Project"}], "energy_above_that_mixture_meV_per_atom": 0}, "measured": ["Measured at an unlisted temperature: a = 5.565 Å, b = 10.687 Å and c = 11.850 Å (Mondal et al., RSC Advances, 2014; COD 7218598). The relaxed volume is the same. In the measured cell, the relaxed fractional coordinates put every atom but H within 0.06 Å of its measured place, and every H within 0.27 Å. A measured place of H is often rough, above all where it was found with X-rays, which hardly see H and put it too near the atom that it is bonded to.", "Measured: volume 11.77 Å³/atom (273 K, diffraction).", "Measured: volume 11.75 Å³/atom (293 K, diffraction)."], "notes_on_the_results": {"notes": ["The lowest orders that were compared lie within 1 meV per magnetic atom of each other, so in this method the crystal would order only below about 10 K, if at all, unless other pairs of spins couple more strongly.", "Through its 6 O, Co shares corners with 4 V. Through its 4 O, V shares corners with 2 Co and 2 V (V–O–V 135°).", "Started from a learned potential's guess instead, DFT ends with 4 of the 60 atoms over 0.15 Å from the places that are given, by up to 0.23 Å for H, and with other spins. That is 92 meV lower for all 60 atoms together, though on another k-mesh.", "The CoV₂O₆ in the mixture lies 2 meV per atom below a measured form, which is in space group P-1 (COD 2002873).", "The relaxed crystal is itself among the listed phases, one from the Materials Project, and the Materials Project or the COD lists a sample in its space group.", "The magnetic order is undecided, since the lowest states are too close to rank with confidence.", "The gap depends on the order: in r²SCAN+U and on the same k-points, another state, with a net moment of 1.5 μB per formula unit, has a gap that is 0.07 eV narrower.", "Occupations of the d shells' natural orbitals, out of 1 for each spin, with U = 2.3 eV on Co and 1 eV on V: Co, majority 1.00, 0.99 × 3, 0.98 and minority 0.98 × 2, 0.12, 0.10, 0.04; V, 0.38, 0.34, 0.32, 0.31, 0.28 in both spins.", "The electrons with a U may settle in several states, and this is the lowest that a search found in this cell.", "The band gap is direct, at Γ."]}, "run_times": {"relaxation_and_ground_state": ["The learned potential PET-OMat, first guess at the structure, which DFT may not use (60 atoms): 19 s on 4 vCPUs (AMD EPYC).", "r²SCAN+U single point, 47 runs (spin-polarised): from 9 s (60 atoms, 8 k-points, light settings) to 4.2 min (120 atoms, 36 k-points) on 16 vCPUs (AMD EPYC), summing to 32 min.", "r²SCAN+U single point, 2 runs (60 atoms, 8 k-points, light settings): 21 to 23 s each on 4 vCPUs (AMD EPYC).", "r²SCAN+U search for the lowest filling of the orbitals, 5 runs (60 atoms, 4 k-points, spin-polarised, light settings): 89 s to 15 min each on 4 vCPUs (AMD EPYC), summing to 40 min.", "r²SCAN+U relaxation, 4 runs (60 atoms, spin-polarised): from 34 s (16 k-points, 2 steps) to 2.0 min (16 k-points, 9 steps) on 16 vCPUs (AMD EPYC), summing to 4.1 min.", "r²SCAN+U single point with band energies, 2 runs (60 atoms, 60 k-points, spin-polarised): 79 s (bands at 9 k-points) and 1.8 min (bands at 51 k-points) on 16 vCPUs (AMD EPYC).", "Together these used 13 vCPU-hours."]}}